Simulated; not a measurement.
{"formula": "CeAsP4", "space_group": "P2_1/m", "property": "band gap", "method": {"name": "HSE06, without phonons or spin–orbit coupling", "program": "dft", "known_error": "We have no test on such magnets, and in our tests on 44 magnetic insulators of 3d metals HSE06 missed the measured gap by 0.7 eV on average."}, "notes": ["The least direct gap is taken within one spin.", "Coordinates of k are in the reciprocal axes of the conventional cell.", "The remaining notes are on the crystal's structure and ground state.", "r²SCAN leaves the 4f electron of trivalent Ce at the Fermi level, which can make an insulator a metal. A partly filled 4f shell has several states in r²SCAN, and a calculation can end in one that is up to 0.1 eV per atom above the lowest.", "r²SCAN can choose the wrong magnetic order, or give one to a crystal that really has none."], "caution": "The crystal's structure or ground state is in some doubt; see the notes after the results.", "values": {"band_gap_eV": 0.6, "gap_type": "between opposite spins", "valence_top_at": "zone-boundary point k = (0.5, 0, 0)", "conduction_bottom_at": "zone-boundary point k = (0, 0, 0.5)", "least_direct_gap_eV": 1.41, "least_direct_gap_at": "Γ"}, "structure": {"cell": {"a": 5.084, "b": 9.803, "c": 5.552, "beta": 102.43}, "sites": [["Ce", "2e", -0.0073, 0.25, 0.3522], ["As", "2e", 0.285, 0.25, 0.9084], ["P", "4f", 0.2949, 0.5273, 0.3994], ["P", "4f", 0.3788, 0.5847, 0.0482]], "relaxed_in": "r²SCAN", "starting_structure": "a calculated one, made by putting other elements into a structure from the Materials Project or the Crystallography Open Database and relaxing it with the learned potential PET-OMat"}, "ground_state": {"method": "r²SCAN", "program": "dft", "energy_above_hull_meV_per_atom": 6, "band_gap_eV": 0.08, "magnetic_order": "ferromagnetic", "kind_of_order_is_decided_in_this_method": false}, "notes_on_the_results": {"notes": ["The valence top is in the minority spin, and the conduction bottom in the other.", "The remaining notes are on the crystal's structure and ground state.", "The magnetic order is undecided, since the lowest states are too close to rank with confidence."]}, "run_times": {"this_property": ["HSE06 single point, 2 runs (12 atoms, 32 k-points, spin-polarised): 1.7 to 5.5 min each on 16 vCPUs (Intel Xeon).", "PBEsol+U single point, 2 runs (12 atoms, 12 k-points, spin-polarised): 21 to 47 s each on 4 vCPUs.", "PBEsol+U search for the lowest filling of the orbitals (12 atoms, 12 k-points, spin-polarised, light settings): 21 s on 4 vCPUs (AMD EPYC).", "Together these used 2.0 vCPU-hours."]}}